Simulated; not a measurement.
{"material": "amorphous Ge₇Se₉₃", "nominal_atomic_percent": {"Ge": 7.0, "Se": 93.0}, "how_its_cells_were_made": "A learned potential (a NEP) cooled 6 melts of about 100 atoms (starting temperature 1200 K) at 0.7 K/ps, under 0.3 GPa, and another, PET-MAD, annealed them. VASP, in r²SCAN+rVV10 without spin, then relaxed each glass's atoms and volume at 0 K. The melts were cooled under a load, which was chosen to bring six trial glasses near their measured densities. So fast a quench leaves more disorder than a real glass has, and the composition may really crystallise or unmix.", "cell": "Number 4 of 6. One cell's values scatter about the glass's.", "atoms_in_the_cell": {"Ge": 7, "Se": 93}, "structure": {"method": "A learned potential's quench, last relaxed in r²SCAN+rVV10 by our DFT code.", "cubic_cell_side_angstrom": 14.619, "positions_angstrom": {"Ge": [[6.08, 1.77, 4.7], [10.6, 8.58, 0.14], [7.42, 12.31, 14.06], [9.43, 0.45, 0.01], [10.38, 5.96, 9.26], [7.84, 4.19, 3.03], [8.64, 7.94, 2.99]], "Se": [[12.03, 3.43, 5.2], [2.27, 2.17, 1.85], [0.02, 14.14, 4.36], [13.37, 3.57, 11.89], [6.86, 6.36, 3.02], [12.55, 0.31, 12.69], [2.28, 3.92, 0.2], [4.92, 8.53, 4.91], [7.99, 9.21, 4.94], [5.28, 11.11, 1.86], [1.06, 7.89, 12.6], [2.02, 13.9, 9.7], [13.87, 6.14, 0.77], [5.83, 2.9, 12.2], [3.04, 10.4, 1.66], [8.48, 13.97, 12.73], [7.26, 7.21, 11.69], [3.58, 0.58, 8.29], [5.0, 3.18, 6.31], [7.31, 0.21, 7.91], [8.42, 1.65, 5.2], [8.35, 9.24, 11.97], [14.2, 6.34, 6.66], [8.35, 8.94, 0.85], [9.44, 6.69, 7.21], [5.96, 2.81, 2.54], [12.15, 2.79, 9.99], [12.57, 1.44, 6.3], [11.13, 7.99, 10.37], [8.73, 11.95, 1.41], [1.99, 13.55, 5.35], [12.94, 6.88, 13.37], [9.63, 11.43, 10.1], [8.5, 14.25, 2.02], [10.4, 9.63, 8.78], [5.52, 14.08, 4.54], [6.94, 2.3, 8.8], [13.53, 10.63, 14.41], [14.19, 6.6, 4.28], [11.28, 13.08, 9.71], [4.1, 8.7, 10.36], [3.53, 5.51, 3.6], [8.22, 11.54, 4.76], [4.08, 11.39, 7.36], [4.93, 5.0, 12.89], [8.96, 4.63, 10.68], [2.74, 7.51, 4.53], [3.25, 7.97, 13.42], [11.38, 10.4, 13.45], [2.17, 13.86, 14.23], [8.49, 4.0, 5.3], [9.74, 12.12, 6.43], [10.76, 6.92, 3.2], [5.28, 1.38, 13.87], [14.29, 12.33, 2.73], [11.96, 8.64, 2.12], [1.7, 1.64, 7.45], [6.53, 10.66, 12.62], [8.84, 2.75, 14.33], [6.23, 13.45, 9.59], [12.87, 12.96, 11.43], [9.22, 2.53, 9.68], [2.28, 3.37, 10.73], [0.86, 8.12, 7.43], [14.58, 4.02, 0.0], [0.31, 10.42, 3.82], [11.45, 0.19, 4.57], [4.48, 8.23, 7.98], [12.29, 4.66, 8.6], [6.66, 6.24, 13.84], [9.75, 3.68, 1.66], [4.47, 10.84, 5.13], [3.05, 3.75, 5.13], [0.77, 0.75, 0.74], [11.73, 14.51, 0.23], [6.23, 11.45, 8.46], [5.29, 12.92, 0.32], [10.64, 6.46, 13.72], [13.86, 9.87, 7.38], [3.05, 12.27, 10.96], [11.72, 12.61, 5.24], [0.38, 10.15, 12.62], [3.03, 8.12, 1.16], [0.45, 4.57, 3.49], [2.27, 10.12, 10.14], [1.62, 3.79, 8.57], [5.83, 6.37, 8.11], [3.44, 14.11, 3.51], [0.56, 2.1, 11.74], [3.38, 0.45, 12.65], [7.75, 7.84, 8.32], [13.11, 9.63, 5.2], [13.06, 3.32, 3.12]]}}, "density": {"method": "The volume that VASP's r²SCAN+rVV10 gave after the learned potential's quench.", "known_error": "It was about 4% under the measured density in 32 chalcogenide glasses and films.", "g_per_cm3": 4.17}, "thermal_conductivity": {"method": "Calculated by the harmonic theory of Allen and Feldman, in r²SCAN+rVV10 without spin, by our plane-wave PAW DFT code. That relaxed the cell's atoms again at its volume, to 0.003 eV/Å, and found its force constants by perturbation theory, at 300 eV and Γ. They were interpolated to 4×4×4 wavevectors, with the long-ranged forces of the Born charges. A mode's diffusivity sums its couplings to the others by the heat flux, and we gave that sum's delta function a Gaussian's standard deviation of 0.35 meV, which is four spacings of the lower half of the modes. The modes have Bose–Einstein statistics, and the structure is frozen at every temperature. Anharmonicity, the long free paths of sound waves, any electrons' heat and a film's interfaces are left out.", "known_error": "It usually reads low, and it failed its check on changes. For about 35 chalcogenide glasses and films at room temperature, it gave a median of about 0.75 of the measured value, and 0.6 to 1.15 for eight in ten. Most bulk selenides read about 0.7, as did Ge₂Sb₂Te₅, the best-measured film, while one laboratory's films and two Te-rich glasses mostly read high. It followed the changes among bulk Ge–Ga–Se glasses, but among like tellurides it did worse than assuming none. Other temperatures are unchecked, and many such glasses soften or crystallise below 600 K.", "cautions": ["Some of these results are doubtful; see the notes after them."], "at_300_k_w_per_m_k": 0.143, "along_x_y_and_z_at_300_k_w_per_m_k": [0.135, 0.179, 0.116], "by_temperature_w_per_m_k": {"100 K": 0.132, "150 K": 0.139, "200 K": 0.141, "250 K": 0.143, "300 K": 0.143, "400 K": 0.144, "500 K": 0.145, "600 K": 0.145}, "notes_on_the_results": {"cautions": ["In this cell, some interpolated modes away from Γ are imaginary, and are left out."]}}, "dielectric_response": {"method": "Perturbation theory in r²SCAN+rVV10 by our DFT code, on one shifted k-point, with the ions' part from the harmonic modes at Γ. One soft mode can dominate that part in a cell.", "known_error": "These weren't checked against measurements, and defect levels in a quenched cell's gap can inflate them. In 99 chalcogenide cells the electronic constant was a median 6% above that of a method in VASP, and the static one 9%.", "electronic_dielectric_constant": 7.2, "static_dielectric_constant": 8.97, "mean_born_charges_e": {"Ge": 2.34, "Se": -0.18}}, "run_times": ["r²SCAN+rVV10 relaxation, perturbation theory with a field and Allen–Feldman sums in our DFT code (100 atoms): 1,480 s on 16 vCPUs (AMD EPYC)."]}